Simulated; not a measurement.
{"formula": "ScIrPdSn", "space_group": "F-43m", "property": "relaxed structure and formation energy", "method": {"name": "r²SCAN", "program": "our DFT code", "known_error": "On alloys and other crystals with few anions or none in our tests, it missed measured formation enthalpies by 0.05 eV per atom and volumes by 1.5% on average. Its competing phases and elements may have used any of our builds. Put on one zero, their energies agreed within 0.13 meV per atom in nine of ten, but about one magnetic run in fifty ended in another state."}, "notes": ["A learned potential took the relaxation's first steps, and DFT finished it. No distortion of lower symmetry was looked for, except any that an order of spins or orbitals brings, so the crystal may be unstable against one.", "The values with spin–orbit coupling rest on a further run, with no atom moved. All the others leave it out. In our tests on six compounds, our DFT code and VASP differed by 0.01 eV per atom on average in the coupling's effect on the formation energy.", "The hull is built from a list of measured and predicted phases of these elements, in the same method. Most of those were relaxed by a learned potential and then loosely by DFT, which in a few left the potential's cell as it was.", "In our tests the cohesive energies of 22 transition metals missed by 0.4 eV per atom on average, and a compound carries its elements' errors in proportion.", "The states at the Fermi level are averaged over about 0.1 eV.", "Our list of phases has no other structure of this formula, so none was compared.", "r²SCAN puts grey tin, the reference for Sn, about 0.1 eV per atom too far below white tin, the metal (against the real difference in Mehl et al., arXiv:2010.07168). So a metal's formation energy can be about 0.1 eV too high for each Sn atom, as our fit to measured intermetallics also finds, with a wide scatter. That changes its energy above the hull only where elemental Sn is a competing phase."], "structure": {"cell": {"a": 6.487}, "sites": [["Sc", "4a", 0, 0, 0], ["Ir", "4c", 0.25, 0.25, 0.25], ["Pd", "4d", 0.75, 0.75, 0.75], ["Sn", "4b", 0.5, 0.5, 0.5]], "relaxed_in": "r²SCAN", "before_relaxation": {"source": "a calculated one from the Alexandria database", "space_group": "F-43m", "cell": {"a": 6.53}, "sites": [["Sc", "4a", 0, 0, 0], ["Ir", "4c", 0.25, 0.25, 0.25], ["Pd", "4d", 0.75, 0.75, 0.75], ["Sn", "4b", 0.5, 0.5, 0.5]]}}, "values": {"formation_energy_eV_per_atom": -0.78, "energy_above_hull_meV_per_atom": 50, "cohesive_energy_eV_per_atom": 5.41, "band_gap_eV": 0.0, "states_at_fermi_level_per_eV_per_atom": 0.59, "unenhanced_sommerfeld_coefficient_mJ_per_K2_per_mol_of_atoms": 1.4, "density_g_per_cm3": 11.25, "volume_Å3_per_atom": 17.06, "magnetic_order": "none", "formation_energy_with_spin_orbit_eV_per_atom": -0.763, "band_gap_with_spin_orbit_eV": 0.0, "states_at_fermi_level_with_spin_orbit_per_eV_per_atom": 0.58, "dimensions_of_bonding": 3, "is_polar": false, "nearest_neighbours_Å": {"Ir–Sn": 2.81, "Sc–Ir": 2.81, "Sc–Pd": 2.81}, "neighbours": {"Sc": "4 Pd at 2.81 Å, 4 Ir at 2.81 Å and 6 Sn at 3.24 Å", "Ir": "4 Sc at 2.81 Å, 4 Sn at 2.81 Å and 6 Pd at 3.24 Å", "Pd": "4 Sc at 2.81 Å, 4 Sn at 2.81 Å and 6 Ir at 3.24 Å", "Sn": "4 Ir at 2.81 Å, 4 Pd at 2.81 Å and 6 Sc at 3.24 Å"}, "lowest_mixture_of_other_formulas": [{"formula": "Sc2Ir3Sn2", "space_group": "R3m", "share_of_atoms": 0.438, "formation_energy_eV_per_atom": -0.841, "structure_is_by_analogy": true}, {"formula": "ScPd2Sn", "space_group": "Fm-3m", "share_of_atoms": 0.375, "formation_energy_eV_per_atom": -0.888, "structure_is_from": "the Materials Project"}, {"formula": "ScIr2", "space_group": "P6_3/mmc", "share_of_atoms": 0.094, "formation_energy_eV_per_atom": -0.848, "structure_is_from": "OQMD"}, {"formula": "Pd2Sn", "space_group": "Pnma", "share_of_atoms": 0.094, "formation_energy_eV_per_atom": -0.528, "structure_is_from": "the Materials Project"}], "energy_above_that_mixture_meV_per_atom": 50}, "notes_on_the_results": {"notes": ["The formation energy is relative to hcp Sc (ferromagnetic in r²SCAN, unlike the real metal; the moments lower that metal by about 40 meV per Sc atom), fcc Ir, fcc Pd (ferromagnetic in r²SCAN, unlike the real metal; the moments lower that metal by about 10 meV per Pd atom) and grey Sn.", "The ScIr₂ in the mixture lies 37 meV per atom below a measured form, which is in space group Fd-3m (COD 2310175).", "No lower state came from starting with parallel or opposed spins."]}, "run_times": {"relaxation_and_ground_state": ["The learned potential PET-MAD, first guess at the structure, which DFT may not use (4 atoms): 14 s on 4 vCPUs (AMD EPYC).", "Our DFT code, r²SCAN single point, 7 runs: from 5 s (4 atoms, 5×5×5 k-mesh, spin-polarised) to 22 s (8 atoms, 256 k-points, spin-polarised, light settings) on 4 vCPUs (AMD EPYC), summing to 70 s.", "Our DFT code, r²SCAN relaxation, 2 runs (4 atoms, 4 steps): 8 s (8×8×8 k-mesh) and 13 s (15×15×15 k-mesh) on 4 vCPUs (AMD EPYC).", "Our DFT code, r²SCAN single point with band energies (4 atoms, 9×9×9 k-mesh, bands at 108 k-points): 12 s on 4 vCPUs (AMD EPYC).", "Our DFT code, r²SCAN single point with density of states (4 atoms, 2,000 k-points): 10 s on 4 vCPUs (AMD EPYC).", "Our DFT code, r²SCAN+SOC single point with density of states (4 atoms, 2,000 k-points): 13 s on 16 vCPUs (AMD EPYC).", "Together these used 12 vCPU-minutes."]}}